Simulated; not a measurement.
{"formula": "Ti4MoGa3", "space_group": "I4/mmm", "property": "relaxed structure and formation energy", "method": {"name": "r²SCAN", "program": "dft", "known_error": "On alloys and other crystals with few anions or none in our tests, it missed measured formation enthalpies by 0.05 eV per atom and volumes by 1.5% on average. Its competing phases and elements may have used any of our builds. Put on one zero, their energies agreed within 0.13 meV per atom in nine of ten, but about one magnetic run in fifty ended in another state."}, "notes": ["A learned potential took the relaxation's first steps, and DFT finished it. No distortion of lower symmetry was looked for, except any that an order of spins or orbitals brings, so the crystal may be unstable against one.", "The hull is built from a list of measured and predicted phases of these elements, in the same method. Most of those were relaxed by a learned potential and then loosely by DFT, which in a few left the potential's cell as it was.", "In our tests the cohesive energies of 22 transition metals missed by 0.4 eV per atom on average, and a compound carries its elements' errors in proportion.", "The states at the Fermi level are averaged over about 0.1 eV.", "A label such as Ga1 counts that element's sites, in the structure's order.", "The formation energy is relative to ω-Ti (lower in r²SCAN than its usual form), bcc Mo and α-Ga.", "Our list of phases has no other structure of this formula, so none was compared."], "values": {"formation_energy_eV_per_atom": -0.455, "energy_above_hull_meV_per_atom": 43, "cohesive_energy_eV_per_atom": 4.57, "band_gap_eV": 0.0, "states_at_fermi_level_per_eV_per_atom": 0.58, "unenhanced_sommerfeld_coefficient_mJ_per_K2_per_mol_of_atoms": 1.37, "density_g_per_cm3": 6.63, "volume_Å3_per_atom": 15.55, "magnetic_order": "none", "dimensions_of_bonding": 3, "is_polar": false, "nearest_neighbours_Å": {"Ti–Ga": 2.68, "Ti–Mo": 2.71}, "neighbours": {"Ti": "6 Ga (2 at 2.68, 2 at 2.71 and 2 at 2.80 Å), 2 Mo at 2.71 Å and 6 Ti (4 at 3.11, 1 at 3.16 and 1 at 3.27 Å)", "Mo": "8 Ti at 2.71 Å and 6 Ga (4 at 3.11 and 2 at 3.12 Å)", "Ga1": "8 Ti at 2.71 Å and 4 Mo at 3.11 Å", "Ga2": "8 Ti (4 at 2.68 and 4 at 2.80 Å), 1 Mo at 3.12 Å and 4 Ga at 3.12 Å"}, "lowest_mixture_of_other_formulas": [{"formula": "Ti3MoGa2", "space_group": "Cmmm", "share_of_atoms": 0.75, "formation_energy_eV_per_atom": -0.488, "structure_is_from": "Alexandria"}, {"formula": "TiGa", "space_group": "P4/mmm", "share_of_atoms": 0.25, "formation_energy_eV_per_atom": -0.527, "structure_is_from": "the Materials Project"}], "energy_above_that_mixture_meV_per_atom": 43}, "structure": {"cell": {"a": 4.401, "c": 12.845}, "sites": [["Ti", "8g", 0, 0.5, 0.1228], ["Mo", "2a", 0, 0, 0], ["Ga", "2b", 0, 0, 0.5], ["Ga", "4e", 0, 0, 0.2426]], "relaxed_in": "r²SCAN", "before_relaxation": {"source": "a calculated one from the Alexandria database", "space_group": "I4/mmm", "cell": {"a": 4.421, "c": 12.929}, "sites": [["Ti", "8g", 0, 0.5, 0.1224], ["Mo", "2a", 0, 0, 0], ["Ga", "2b", 0, 0, 0.5], ["Ga", "4e", 0, 0, 0.243]]}}, "notes_on_the_results": {"notes": ["No lower state came from starting with parallel or opposed spins. The first, coarse run had moments, which died in the relaxation."]}, "run_times": {"relaxation_and_ground_state": ["The learned potential PET-MAD, first guess at the structure, which DFT may not use (8 atoms): 12 s on 4 vCPUs (Intel Xeon).", "r²SCAN single point, 11 runs: from 8 s (8 atoms, 256 k-points, spin-polarised, light settings) to 41 s (16 atoms, 128 k-points, spin-polarised, light settings) on 4 vCPUs, summing to 3.6 min.", "r²SCAN relaxation, 2 runs (8 atoms, 288 k-points, spin-polarised, 6 steps): 7 to 8 s each on 16 vCPUs (AMD EPYC).", "r²SCAN single point with band energies (8 atoms, 400 k-points, bands at 172 k-points): 21 s on 4 vCPUs (Intel Xeon).", "Together these used 21 vCPU-minutes."]}}